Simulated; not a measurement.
{"formula": "BiTaO4", "space_group": "Cm", "property": "refractive index and optical absorption", "method": {"name": "r²SCAN by independent particles, moved to HSE06's gap, without excitons, local fields, phonons or spin–orbit coupling", "program": "dft", "known_error": "In our tests on 54 crystals with direct gaps over 1.2 eV, it missed the refractive index measured below the gap by 3% on average, while Abbe numbers were about a quarter too high, and absorption near the edge was often only half the measured."}, "notes": ["If p, d or f levels of Bi form a band edge, spin–orbit coupling mixes them, which can brighten a weak or forbidden transition, though not one that parity forbids, and can shrink the spread between polarisations.", "The onsets share the error of HSE06's gap. In our tests on 35 oxides of early transition metals to which it gave over 4 eV, HSE06's gap was always wider than the measured one, mostly an edge of absorption, by 1.0 eV on average.", "Coordinates of k are in the reciprocal axes of the conventional cell.", "The remaining notes are on the crystal's structure and ground state.", "With spin–orbit coupling a gap in r²SCAN is usually too narrow, so it needn't be nearer the real one than the gap without."], "caution": "Some of these results are doubtful; see the notes after them.", "values": {"refractive_index_at_long_wavelengths": 2.14, "electronic_permittivity": 4.57, "refractive_index_at_589_nm": 2.2, "refractive_index_at_589_nm_by_polarisation": {"at 21° from c": 2.18, "along b": 2.19, "at 25° from a": 2.23}, "birefringence_at_long_wavelengths": 0.04, "birefringence_at_589_nm": 0.045, "abbe_number": 26, "onset_of_direct_absorption_at_1_per_μm_eV": 4.8, "onset_above_band_gap_eV": 0.61, "onset_of_direct_absorption_at_10_per_μm_eV": 5.28, "direct_absorption_at_589_nm_per_μm": 0, "efficiency_of_an_ideal_solar_cell_0.5_μm_thick_by_direct_absorption_percent": 0.0}, "structure": {"cell": {"a": 11.804, "b": 3.92, "c": 3.974, "beta": 94.68}, "sites": [["Bi", "2a", 0, 0, 0], ["Ta", "2a", 0.2856, 0, 0.6418], ["O", "2a", 0.1245, 0, 0.6462], ["O", "2a", 0.2853, 0, 0.1779], ["O", "2a", 0.4601, 0, 0.7612], ["O", "2a", 0.8194, 0, 0.6981]], "relaxed_in": "r²SCAN", "starting_structure": "a calculated one from the Alexandria database"}, "ground_state": {"method": "r²SCAN", "program": "dft", "energy_above_hull_meV_per_atom": 87, "magnetic_order": "none"}, "notes_on_the_results": {"notes": ["Every transition is moved up by 0.86 eV, which makes the least direct gap 4.75 eV, as in HSE06. The band gap in HSE06 is 4.19 eV, and without phonons nothing is absorbed between the two.", "The transition across r²SCAN's least direct gap, at a point near k = (1, 0.04, 0), is weak: its Kane energy 2|p|²/m is 0.45 eV, as a mean over polarisations. The first transition at that point whose mean Kane energy is 1 eV or more lies 0.58 eV higher.", "Some polarisation reaches 1 per μm at 4.76 eV, and at 5.09 eV all of them do, a spread of 0.33 eV. The first polarisation lies at 29° from a and the last at 31° from c, 83° apart.", "Up to 12 eV, the mean ε₂, smoothed by 0.1 eV, has peaks of 9.3 at 6.4 eV and 3.4 at 10.5 eV.", "Spin–orbit coupling, which is left out, narrows the least direct gap by 0.32 eV, and may move the onsets by as much.", "The remaining notes are on the crystal's structure and ground state.", "The crystal lies 87 meV per atom above another structure of this formula, a measured one (COD 1532721) in space group Pnna.", "Without spin–orbit coupling, a wide gap in r²SCAN of an oxide of Bi is typically within about 10% of the measured edge of absorption."]}, "run_times": {"this_property": ["HSE06 single point with band energies (6 atoms, 60 k-points, bands at 5 k-points): 10 s on 16 vCPUs (AMD EPYC).", "r²SCAN single point with independent-particle optics (6 atoms, 200 k-points, 100-point k-mesh for the optics, 51 bands, k·p interpolation between the k-points): 27 s on 4 vCPUs (AMD EPYC).", "r²SCAN single point with independent-particle optics (6 atoms, 200 k-points, 1 k-point for the optics, 17 empty bands): 14 s on 4 vCPUs (AMD EPYC).", "Together these used 5.4 vCPU-minutes."]}}